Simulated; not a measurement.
{"material": "ZrSeS on PdSe₂", "family": "stacked monolayers of transition-metal dichalcogenides", "design": {"first": "PdSe2", "second": "ZrSeS"}, "what": "The band offsets of one monolayer on another. The barrier for an electron is the second sheet's conduction edge less the first's, and for a hole the first's valence edge less the second's. Where a sheet's two faces are of different elements, the one named last faces the other sheet. A polar sheet's free structure may be given either way up. No sheet's stability was tested. Structures are Cartesian, in Å.", "method": "The programs are VASP 6.6.1 (our patched build r9) and our DFT code, both without spin polarisation. Each free sheet is relaxed in r²SCAN+rVV10 in VASP, within its structure type, after a rough relaxation in PBEsol. Its band edges against the vacuum are from HSE06 in VASP, plus a shift by spin–orbit coupling. Its r²SCAN edges, which are given for comparison, are also VASP's, without the coupling. For PdSe₂, the spin–orbit shift is from r²SCAN in VASP. For ZrSeS, the spin–orbit shift is from r²SCAN in VASP. The rise in the vacuum level across ZrSeS is from HSE06 in VASP, without the coupling. A slightly strained common cell gives the spacing, the binding and the dipole that joining makes, which is added to the offsets. The stack is relaxed in r²SCAN+rVV10 in VASP, with no dipole correction, and then in our DFT code, with a dipole correction, to forces of 0.03 eV/Å. Its binding and dipole are from single points in r²SCAN+rVV10 in our DFT code, with a dipole correction and without spin–orbit coupling. The common cell stands for a twisted or incommensurate stack, on which the spacing and binding depend. The sheets' mixing of states and screening of each other are left out, as are excitons, and an alloy is one ordered cell. The check against measurements used only VASP, with spin–orbit shifts from r²SCAN, so the steps in our DFT code are untested against measurement.", "check_against_measurements": {"summary": "Five measured barriers for electrons, all between dichalcogenides of Mo, W or Pt, were missed by 0.07 eV on average, and the difference between two that share a sheet by 0.13 eV, against 0.29 for predicting no change. Three are differences of excitons' energies that neglect their binding, so are probably too small (Baranowski 2017, Catanzaro 2023, Zhao 2024), one is converted from a valence offset (Li 2021, with Goryca 2019's gaps), and the only one from tunnelling spectra was missed by 0.26 eV (Zhang 2025). No polar sheet, no sheet of Zr, Hf or Pd, and no gap or binding energy was checked.", "properties": {"barrier for electrons": {"bar": "missed, with only five measured junctions and four independent changes, where it asks for six of each (their error in a change was 0.13 eV, against 0.29 for predicting none)", "least_change_taken_as_resolved": "0.3 eV"}}, "failed": {"barrier for holes": "an error in a change of 1.12 eV, against a bar of 0.35 and 1.07 for predicting no change, mostly through three doubtful measurements among nine"}}, "caution": "Some of these results are doubtful; see the notes after them.", "first": {"name": "PdSe2", "formula": "PdSe2", "structure_type": "pentagons, like PdSe₂", "edges_against_the_facing_vacuum_eV": {"r2SCAN": {"valence": -5.602, "conduction": -3.962}, "HSE06": {"valence": -6.01, "conduction": -3.734}, "HSE06_with_spin_orbit_shift": {"valence": -6.001, "conduction": -3.749}}, "edges_in_this_cell's_zone": ["0.42 Å⁻¹ from Γ", "0.58 Å⁻¹ from Γ"], "gap_eV": 2.252, "least_direct_gap_eV": 2.351, "vacuum_rise_from_far_to_facing_side_eV": 0.0, "before_relaxing": {"symbols": ["Pd", "Pd", "Se", "Se", "Se", "Se"], "cell": [[5.7498, 0.0, 0.0], [0.0, 5.8793, 0.0], [0.0, 0.0, 15.3986]], "positions": [[0.0, 0.0, 7.6993], [2.8749, 2.93965, 7.6993], [2.242422, -0.67612, 7.0], [-2.242422, 0.67612, 8.3986], [0.632478, 2.26353, 7.0], [-0.632478, -2.26353, 8.3986]]}, "relaxed": {"symbols": ["Pd", "Pd", "Se", "Se", "Se", "Se"], "cell": [[5.646176, 0.0, 0.0], [0.0, 5.847984, 0.0], [0.0, 0.0, 15.520992]], "positions": [[0.0, 0.0, 7.760496], [2.823088, 2.923992, 7.760496], [2.21653, 5.15414, 7.0], [3.429645, 0.693845, 8.520992], [0.606557, 2.230148, 7.0], [5.039618, 3.617837, 8.520992]]}}, "second": {"name": "ZrSeS", "formula": "ZrSeS", "structure_type": "octahedra, like CdI₂", "edges_against_the_facing_vacuum_eV": {"r2SCAN": {"valence": -6.17, "conduction": -5.092}, "HSE06": {"valence": -6.421, "conduction": -4.932}, "HSE06_with_spin_orbit_shift": {"valence": -6.305, "conduction": -4.929}}, "edges_in_this_cell's_zone": ["Γ", "M"], "gap_eV": 1.376, "least_direct_gap_eV": 1.981, "vacuum_rise_from_far_to_facing_side_eV": -0.084, "before_relaxing": {"symbols": ["S", "Zr", "Se"], "cell": [[3.6751, 0.0, 0.0], [-1.83755, 3.18273, 0.0], [0.0, 0.0, 17.151943]], "positions": [[-0.0, 2.12182, 7.0], [0.0, 0.0, 8.450097], [1.83755, 1.06091, 10.151943]]}, "relaxed": {"symbols": ["S", "Zr", "Se"], "cell": [[3.73564, 0.0, 0.0], [-1.86782, 3.235159, 0.0], [0.0, 0.0, 17.006284]], "positions": [[-0.0, 2.156773, 7.0], [-0.0, 0.0, 8.38677], [1.86782, 1.078386, 10.006284]]}}, "alignment": "type II, with electrons in ZrSeS and holes in PdSe₂, 1.16 eV apart", "barriers_from_first_into_second_eV": {"electron": -1.094, "hole": 0.218}, "stack": {"principal_strains": [[0.0052, -0.0019], [0.0019, -0.0052]], "spacing_A": 3.147, "rigid_binding_meV_per_A2": 14.39, "rise_of_second_sheet_by_the_dipole_eV": 0.086, "before_relaxing": {"symbols": ["Pd", "Pd", "Se", "Se", "Se", "Se", "Pd", "Pd", "Se", "Se", "Se", "Se", "Pd", "Pd", "Se", "Se", "Se", "Se", "Pd", "Pd", "Se", "Se", "Se", "Se", "Pd", "Pd", "Se", "Se", "Se", "Se", "Pd", "Pd", "Se", "Se", "Se", "Se", "Pd", "Pd", "Se", "Se", "Se", "Se", "Pd", "Pd", "Se", "Se", "Se", "Se", "S", "Zr", "Se", "S", "Zr", "Se", "S", "Zr", "Se", "S", "Zr", "Se", "S", "Zr", "Se", "S", "Zr", "Se", "S", "Zr", "Se", "S", "Zr", "Se", "S", "Zr", "Se", "S", "Zr", "Se", "S", "Zr", "Se", "S", "Zr", "Se", "S", "Zr", "Se", "S", "Zr", "Se", "S", "Zr", "Se", "S", "Zr", "Se", "S", "Zr", "Se", "S", "Zr", "Se", "S", "Zr", "Se", "S", "Zr", "Se", "S", "Zr", "Se", "S", "Zr", "Se"], "cell": [[12.964086, 0.0, 0.0], [-3.202029, 20.442707, 0.0], [0.0, 0.0, 21.866276]], "positions": [[2.059757, 17.887369, 7.760496], [3.470392, 14.054361, 7.760496], [5.739172, 13.628905, 7.0], [1.201615, 14.479818, 8.520992], [3.804177, 16.363853, 7.0], [3.13661, 11.74487, 8.520992], [7.321542, 15.332031, 7.760496], [8.732178, 11.499023, 7.760496], [11.000957, 11.073567, 7.0], [6.4634, 11.92448, 8.520992], [9.065962, 13.808514, 7.0], [8.398395, 9.189532, 8.520992], [-0.380758, 12.776692, 7.760496], [1.029878, 8.943685, 7.760496], [3.298657, 8.518228, 7.0], [-1.2389, 9.369141, 8.520992], [1.363662, 11.253176, 7.0], [0.696095, 6.634194, 8.520992], [4.881028, 10.221354, 7.760496], [6.291664, 6.388346, 7.760496], [8.560443, 5.96289, 7.0], [4.022886, 6.813803, 8.520992], [6.625448, 8.697838, 7.0], [5.957881, 4.078855, 8.520992], [10.142814, 7.666015, 7.760496], [11.55345, 3.833008, 7.760496], [0.858143, 3.407551, 7.0], [9.284672, 4.258465, 8.520992], [11.887234, 6.142499, 7.0], [11.219667, 1.523517, 8.520992], [2.440514, 5.110677, 7.760496], [3.85115, 1.277669, 7.760496], [6.119929, 0.852213, 7.0], [1.582372, 1.703126, 8.520992], [4.184934, 3.587161, 7.0], [0.315338, 19.410886, 8.520992], [7.7023, 2.555338, 7.760496], [5.910907, 19.165038, 7.760496], [8.179686, 18.739582, 7.0], [3.642129, 19.590495, 8.520992], [9.44672, 1.031822, 7.0], [5.577124, 16.855547, 8.520992], [0.0, 0.0, 7.760496], [-1.791393, 16.6097, 7.760496], [0.477386, 16.184243, 7.0], [8.903914, 17.035157, 8.520992], [-1.457609, 18.919191, 7.0], [-2.125176, 14.300209, 8.520992], [7.904286, 16.895851, 11.859992], [6.82749, 18.754279, 13.246762], [5.743605, 16.895852, 14.866276], [-1.822323, 15.037423, 11.859992], [10.064967, 16.895852, 13.246762], [8.981082, 15.037424, 14.866276], [1.422243, 16.895851, 11.859992], [0.345447, 18.754279, 13.246762], [-0.738438, 16.895852, 14.866276], [4.65972, 15.037423, 11.859992], [3.582924, 16.895852, 13.246762], [2.499039, 15.037424, 14.866276], [7.897197, 13.178995, 11.859992], [6.820401, 15.037424, 13.246762], [5.736515, 13.178996, 14.866276], [11.134673, 11.320567, 11.859992], [10.057878, 13.178996, 13.246762], [8.973992, 11.320568, 14.866276], [1.415154, 13.178995, 11.859992], [0.338358, 15.037424, 13.246762], [-0.745527, 13.178996, 14.866276], [4.652631, 11.320567, 11.859992], [3.575835, 13.178996, 13.246762], [2.491949, 11.320568, 14.866276], [7.890107, 9.462139, 11.859992], [6.813311, 11.320568, 13.246762], [5.729426, 9.46214, 14.866276], [11.127584, 7.603712, 11.859992], [10.050788, 9.46214, 13.246762], [8.966903, 7.603712, 14.866276], [1.408064, 9.462139, 11.859992], [0.331268, 11.320568, 13.246762], [-0.752617, 9.46214, 14.866276], [4.645541, 7.603712, 11.859992], [3.568745, 9.46214, 13.246762], [2.48486, 7.603712, 14.866276], [7.883018, 5.745284, 11.859992], [6.806222, 7.603712, 13.246762], [5.722336, 5.745284, 14.866276], [11.120494, 3.886856, 11.859992], [10.043699, 5.745284, 13.246762], [8.959813, 3.886856, 14.866276], [1.400975, 5.745284, 11.859992], [0.324179, 7.603712, 13.246762], [12.204379, 5.745284, 14.866276], [4.638452, 3.886856, 11.859992], [3.561656, 5.745284, 13.246762], [2.47777, 3.886856, 14.866276], [7.875928, 2.028428, 11.859992], [6.799132, 3.886856, 13.246762], [5.715247, 2.028428, 14.866276], [11.113405, 0.17, 11.859992], [10.036609, 2.028428, 13.246762], [8.952724, 0.17, 14.866276], [1.393885, 2.028428, 11.859992], [0.317089, 3.886856, 13.246762], [12.19729, 2.028428, 14.866276], [4.631362, 0.17, 11.859992], [3.554566, 2.028428, 13.246762], [2.470681, 0.17, 14.866276], [4.66681, 18.754279, 11.859992], [6.792043, 0.17, 13.246762], [2.506128, 18.75428, 14.866276], [-1.815233, 18.754279, 11.859992], [0.31, 0.17, 13.246762], [8.988171, 18.75428, 14.866276]]}, "relaxed": {"symbols": ["Pd", "Pd", "Se", "Se", "Se", "Se", "Pd", "Pd", "Se", "Se", "Se", "Se", "Pd", "Pd", "Se", "Se", "Se", "Se", "Pd", "Pd", "Se", "Se", "Se", "Se", "Pd", "Pd", "Se", "Se", "Se", "Se", "Pd", "Pd", "Se", "Se", "Se", "Se", "Pd", "Pd", "Se", "Se", "Se", "Se", "Pd", "Pd", "Se", "Se", "Se", "Se", "S", "Zr", "Se", "S", "Zr", "Se", "S", "Zr", "Se", "S", "Zr", "Se", "S", "Zr", "Se", "S", "Zr", "Se", "S", "Zr", "Se", "S", "Zr", "Se", "S", "Zr", "Se", "S", "Zr", "Se", "S", "Zr", "Se", "S", "Zr", "Se", "S", "Zr", "Se", "S", "Zr", "Se", "S", "Zr", "Se", "S", "Zr", "Se", "S", "Zr", "Se", "S", "Zr", "Se", "S", "Zr", "Se", "S", "Zr", "Se", "S", "Zr", "Se", "S", "Zr", "Se"], "cell": [[12.964086, 0.0, 0.0], [-3.202029, 20.442707, 0.0], [0.0, 0.0, 21.78805]], "positions": [[1.904731, 18.107468, 8.083646], [3.302199, 14.244665, 8.047271], [5.538913, 13.859778, 7.172634], [1.016147, 14.655784, 8.787558], [3.613713, 16.557038, 7.32133], [2.995408, 11.893869, 8.671906], [7.163989, 15.533099, 7.888032], [8.574655, 11.702248, 7.785439], [10.863784, 11.307968, 7.068536], [6.315454, 12.091621, 8.574443], [8.887575, 14.020099, 7.063128], [8.230129, 9.371155, 8.419359], [-0.551964, 12.979607, 7.946968], [0.86158, 9.148986, 7.805603], [3.113702, 8.753404, 6.994662], [-1.423869, 9.53519, 8.524489], [1.197618, 11.484068, 7.160532], [0.527242, 6.814361, 8.448564], [4.719093, 10.413175, 7.797175], [6.132593, 6.606294, 7.701636], [8.395082, 6.162328, 6.930964], [3.850974, 7.011035, 8.450186], [6.432744, 8.910802, 6.925231], [5.81894, 4.323441, 8.493905], [9.980389, 7.855145, 7.69232], [11.407468, 4.046682, 7.684782], [0.7069, 3.60781, 6.907184], [9.15083, 4.48681, 8.460747], [11.726889, 6.347851, 6.915214], [11.079691, 1.771003, 8.512464], [2.285323, 5.302466, 7.702271], [3.699591, 1.4935, 7.871442], [5.969368, 1.020171, 7.163562], [1.402907, 1.96418, 8.493962], [4.03956, 3.758709, 7.006944], [0.137022, 19.667734, 8.719924], [7.552216, 2.757837, 7.822342], [5.767535, 19.368113, 7.921238], [8.018178, 18.954709, 7.080972], [3.518763, 19.826618, 8.737589], [9.263882, 1.201462, 7.079659], [5.476854, 17.069069, 8.713163], [-0.152017, 0.210133, 7.823758], [-1.939695, 16.813391, 7.937369], [0.355898, 16.394978, 7.283453], [8.74583, 17.258815, 8.592824], [-1.588323, 19.108056, 7.162943], [-2.335588, 14.493991, 8.625528], [8.033317, 16.737129, 11.802415], [6.940466, 18.600351, 13.173311], [5.846492, 16.743993, 14.777125], [-1.695972, 14.913432, 11.804835], [10.178157, 16.748437, 13.211966], [9.086306, 14.87127, 14.796019], [1.539951, 16.7581, 11.759782], [0.456623, 18.605887, 13.164607], [-0.608094, 16.751724, 14.804185], [4.783546, 14.888064, 11.741982], [3.691986, 16.743312, 13.147058], [2.625413, 14.881365, 14.768875], [8.02537, 13.037944, 11.756878], [6.928975, 14.881835, 13.154607], [5.84078, 13.02056, 14.768398], [11.240163, 11.209191, 11.711601], [10.174195, 13.034483, 13.162089], [9.103588, 11.148436, 14.750516], [1.537098, 13.055059, 11.744025], [0.456166, 14.895633, 13.171893], [-0.611874, 13.000892, 14.75303], [4.787207, 11.184711, 11.73109], [3.692674, 13.025242, 13.131798], [2.59257, 11.150622, 14.712834], [7.99633, 9.333426, 11.740029], [6.933721, 11.175443, 13.150579], [5.825633, 9.301693, 14.73164], [11.229778, 7.47755, 11.627068], [10.168707, 9.31855, 13.080363], [9.108829, 7.432643, 14.681544], [1.543139, 9.335462, 11.641693], [0.442264, 11.169459, 13.075132], [-0.623333, 9.284755, 14.665312], [4.775291, 7.448649, 11.716911], [3.682765, 9.309543, 13.080935], [2.560204, 7.460571, 14.675583], [7.965944, 5.605055, 11.6707], [6.923034, 7.459664, 13.107823], [5.843855, 5.589733, 14.717848], [11.260739, 3.729695, 11.642756], [10.155302, 5.595595, 13.007957], [9.093439, 3.749334, 14.65043], [1.550675, 5.565499, 11.666815], [0.442606, 7.450705, 12.992193], [-0.657827, 5.621488, 14.640093], [4.732284, 3.715978, 11.731088], [3.683323, 5.592748, 13.106561], [2.568222, 3.758709, 14.736151], [7.976066, 1.869525, 11.665048], [6.913044, 3.738972, 13.075394], [5.852566, 1.895335, 14.734313], [11.24876, -0.033759, 11.721442], [10.151161, 1.872344, 13.026709], [9.070151, 0.068438, 14.719693], [1.528643, 1.842408, 11.75711], [0.433664, 3.734877, 13.082508], [12.277281, 1.905189, 14.698303], [4.731121, 0.015416, 11.756496], [3.667186, 1.879087, 13.156744], [2.578363, 0.025261, 14.779172], [4.796309, 18.592339, 11.765322], [6.905432, 0.024918, 13.112604], [2.63249, 18.623395, 14.758031], [-1.704576, 18.57772, 11.774461], [0.423916, 0.011704, 13.144448], [9.094666, 18.625365, 14.800132]]}}, "notes_on_the_results": {"warnings": ["One barrier is too near zero for this method to settle the type of alignment.", "In this cell PdSe₂ ripples by 0.4 Å from crest to trough, in r²SCAN+rVV10. The spacing is between the faces' mean heights, and the binding is against the sheets held in that shape."]}, "run_times": ["relaxation in r²SCAN+rVV10, in our DFT code (114 atoms): 186 s on 16 vCPUs (AMD EPYC).", "single point in r²SCAN+rVV10, in our DFT code, 3 runs (48 to 114 atoms): 33 to 57 s each on 16 vCPUs (AMD EPYC, Intel Xeon)."]}